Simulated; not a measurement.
{"material": "amorphous Zr₁O₁.₄₅N₀.₃₆ on InGaSb₂", "family": "amorphous insulators on silicon, germanium and other cubic channels", "design": {"channel": "InGaSb2", "host": "Zr", "guest": null, "share": 0.4, "nitrogen": 0.2}, "what": "one periodic stack of amorphous Zr₁O₁.₄₅N₀.₃₆ and InGaSb₂(001), with two interfaces", "formula": "Ga24In24Zr59N24O94Sb40", "method": "A stack is periodic, with two abrupt interfaces on InGaSb₂(001), and has no native oxide, interlayer, hydrogen or fixed charge. Both of the channel's faces end in Ga and In. The insulator has just enough extra anions to take the electrons of the faces' cut bonds. The channel is an unstrained, ordered cell of eight atoms, and not a random alloy. The insulator was melted and quenched between the faces by the learned potential PET-MAD, with every mass set to 25 u, under restraints that keep the channel whole, its back bonds free of anions, the anions apart and the film unpolarised. Then r²SCAN relaxed it for up to about eight steps at one k-point, with the channel's inner planes held, and lined up the two sides by the potentials at their atoms. The insulator's edges are medians over 6 cells of the glass alone, which PET-MAD quenched and r²SCAN relaxed. They are from PBE0 with 1/ε∞ of exact exchange, in one snapshot of PET-MAD's zero-point and 300 K vibrations. The channel's edges are HSE06's at r²SCAN's lattice, with the valence edge raised as spin–orbit coupling raises r²SCAN's. The code is our DFT code, but for the channel's lattice and spin–orbit shift and the glass's ε∞, which are VASP's.", "check_against_measurements": {"summary": "This method failed its check, against internal photoemission from one group on 12 channels and photoemission from seven groups on silicon. Between channels, a change in the insulator's conduction edge over the channel's valence edge was 0.68 eV off (root mean square), where 0.5 was allowed and predicting no change gives 0.70. A change of insulator was 0.69 eV off for electrons, against 0.64, and 0.87 for holes, against 0.92. Without silica, both were about twice as far off as predicting no change. Against internal photoemission, the conduction edges of insulators other than silica lay 0.5 eV too low on silicon, on average, and 0.5 eV too high on germanium. Barriers for holes were 0.7 eV too high on average, and Al₂O₃'s and HfO₂'s on silicon 0.9 to 2.3 eV too high. Nine of the alloy channels weren't compared, SiGe among them. The channel's gap, which the barrier for electrons subtracts, is unchecked, as are the density, the permittivity and the bonds.", "properties": {}}, "caveats": ["The potential feels no long-range field, and it sets where the ions near the interface end up, and so the interface's dipole. Melting eight pairs again in r²SCAN moved their mean barriers by up to 0.7 eV, and the standard errors leave that out.", "A stack has a gap if r²SCAN gives it over 0.3 eV at its one k-point. The others are averaged in, and the mean is unsound if they are the majority.", "By our own rule, a cell is partly crystallised if its cations' strongest Bragg peak is over half a perfect crystal's. Glassy ones have 0.15 to 0.4 of it, and some lie between.", "The hybrid's gaps of these glasses can miss those of real films by about 2 eV either way. Silica's is 9.9 eV against a measured 8.9 (Afanas'ev and Stesmans, 2000)."], "caution": "Some of these results are doubtful; see the notes after them.", "this_stack": {"electron_barrier_ev": 2.046, "hole_barrier_ev": 1.973, "r2scan_gap_at_one_k_point_ev": 0.673}, "mean_of_all_stacks": {"electron_barrier_ev": 2.057, "hole_barrier_ev": 1.962, "percent_with_a_gap": 100.0}, "partly_crystallised": false, "strongest_bragg_peak_of_the_cations": 0.226, "mean_atom_of_the_channel_faces": {"bonds_to_insulator_anions": 1.938, "bonds_to_insulator_cations": 0.188, "bonds_along_the_face": 0.0, "share_with_under_four_bonds": 0.062}, "largest_force_left_ev_angstrom": 0.185, "quench_ps": 14.1, "structure_from_learned_potential": {"lattice_angstrom": [[12.697, 0.0, 0.0], [0.0, 12.697, 0.0], [0.0, 0.0, 33.018]], "sites_fractional": [["Ga", 0.9862, 0.9942, 0.472], ["In", 0.1878, 0.1809, 0.495], ["Ga", 0.0208, 0.5043, 0.474], ["In", 0.2459, 0.7609, 0.4728], ["Ga", 0.451, 0.9477, 0.4711], ["In", 0.8005, 0.3177, 0.4834], ["Ga", 0.5242, 0.527, 0.4898], ["In", 0.7944, 0.7925, 0.4802], ["Sb", 0.1296, 0.3574, 0.4355], ["Sb", 0.373, 0.1272, 0.443], ["Sb", 0.1101, 0.8779, 0.4255], ["Sb", 0.3895, 0.623, 0.4358], ["Sb", 0.6195, 0.3853, 0.4388], ["Sb", 0.8806, 0.1453, 0.4337], ["Sb", 0.6171, 0.8665, 0.4341], ["Sb", 0.8893, 0.6309, 0.4328], ["Ga", 0.0024, 0.2529, 0.3843], ["In", 0.2546, 0.0061, 0.3849], ["Ga", 0.9977, 0.7476, 0.3819], ["In", 0.2547, 0.4984, 0.387], ["Ga", 0.504, 0.2535, 0.3886], ["In", 0.7489, 0.0057, 0.3874], ["Ga", 0.4981, 0.746, 0.3848], ["In", 0.7502, 0.5024, 0.3861], ["Sb", 0.1164, 0.125, 0.3365], ["Sb", 0.3836, 0.375, 0.3365], ["Sb", 0.1164, 0.625, 0.3365], ["Sb", 0.3836, 0.875, 0.3365], ["Sb", 0.6164, 0.125, 0.3365], ["Sb", 0.8836, 0.375, 0.3365], ["Sb", 0.6164, 0.625, 0.3365], ["Sb", 0.8836, 0.875, 0.3365], ["Ga", 0.0, 0.0, 0.2884], ["In", 0.25, 0.25, 0.2884], ["Ga", 0.0, 0.5, 0.2884], ["In", 0.25, 0.75, 0.2884], ["Ga", 0.5, 0.0, 0.2884], ["In", 0.75, 0.25, 0.2884], ["Ga", 0.5, 0.5, 0.2884], ["In", 0.75, 0.75, 0.2884], ["Sb", 0.1164, 0.375, 0.2403], ["Sb", 0.3836, 0.125, 0.2403], ["Sb", 0.1164, 0.875, 0.2403], ["Sb", 0.3836, 0.625, 0.2403], ["Sb", 0.6164, 0.375, 0.2403], ["Sb", 0.8836, 0.125, 0.2403], ["Sb", 0.6164, 0.875, 0.2403], ["Sb", 0.8836, 0.625, 0.2403], ["Ga", 0.0, 0.25, 0.1923], ["In", 0.25, 0.0, 0.1923], ["Ga", 0.0, 0.75, 0.1923], ["In", 0.25, 0.5, 0.1923], ["Ga", 0.5, 0.25, 0.1923], ["In", 0.75, 0.0, 0.1923], ["Ga", 0.5, 0.75, 0.1923], ["In", 0.75, 0.5, 0.1923], ["Sb", 0.1164, 0.125, 0.1442], ["Sb", 0.3836, 0.375, 0.1442], ["Sb", 0.1164, 0.625, 0.1442], ["Sb", 0.3836, 0.875, 0.1442], ["Sb", 0.6164, 0.125, 0.1442], ["Sb", 0.8836, 0.375, 0.1442], ["Sb", 0.6164, 0.625, 0.1442], ["Sb", 0.8836, 0.875, 0.1442], ["Ga", 0.993, 0.007, 0.0943], ["In", 0.2493, 0.2519, 0.0935], ["Ga", 0.9959, 0.5076, 0.0919], ["In", 0.2428, 0.7541, 0.0961], ["Ga", 0.5001, 0.9986, 0.0969], ["In", 0.7562, 0.2442, 0.0949], ["Ga", 0.4935, 0.5034, 0.0986], ["In", 0.7532, 0.7512, 0.0922], ["Sb", 0.1271, 0.3923, 0.0436], ["Sb", 0.371, 0.1037, 0.0477], ["Sb", 0.0909, 0.8629, 0.0478], ["Sb", 0.3779, 0.6248, 0.0514], ["Sb", 0.6016, 0.3657, 0.0543], ["Sb", 0.8797, 0.1223, 0.0395], ["Sb", 0.6147, 0.8815, 0.0461], ["Sb", 0.8818, 0.6328, 0.0371], ["Ga", 0.9797, 0.2917, 0.0033], ["In", 0.2544, 0.9399, 0.0034], ["Ga", 0.0263, 0.7365, 0.9831], ["In", 0.2363, 0.5477, 0.993], ["Ga", 0.5227, 0.206, 0.0107], ["In", 0.7191, 0.0108, 0.9883], ["Ga", 0.4743, 0.7632, 0.005], ["In", 0.7309, 0.4842, 0.0049], ["Zr", 0.2306, 0.2309, 0.8213], ["N", 0.6998, 0.3569, 0.7301], ["O", 0.935, 0.0766, 0.5836], ["Zr", 0.7915, 0.4217, 0.687], ["O", 0.0565, 0.0847, 0.9146], ["N", 0.0001, 0.8641, 0.7764], ["O", 0.0927, 0.5653, 0.5156], ["O", 0.9855, 0.4334, 0.6907], ["O", 0.7849, 0.7988, 0.7773], ["O", 0.2452, 0.3504, 0.72], ["O", 0.0752, 0.6147, 0.7163], ["O", 0.6774, 0.8023, 0.8654], ["Zr", 0.5631, 0.5866, 0.8169], ["O", 0.5361, 0.2932, 0.5788], ["O", 0.6335, 0.1286, 0.8884], ["O", 0.2451, 0.4465, 0.569], ["O", 0.6915, 0.5629, 0.6928], ["O", 0.2602, 0.1576, 0.8714], ["Zr", 0.8696, 0.541, 0.8408], ["O", 0.2072, 0.744, 0.5333], ["Zr", 0.032, 0.8242, 0.6284], ["Zr", 0.5864, 0.998, 0.7029], ["O", 0.8497, 0.5132, 0.7418], ["O", 0.0365, 0.1856, 0.6515], ["N", 0.3623, 0.2924, 0.7852], ["O", 0.2885, 0.9386, 0.8259], ["Zr", 0.3904, 0.4771, 0.8816], ["O", 0.6735, 0.136, 0.7317], ["O", 0.1964, 0.1619, 0.705], ["Zr", 0.094, 0.2897, 0.703], ["Zr", 0.1347, 0.7798, 0.7315], ["Zr", 0.9042, 0.9512, 0.821], ["O", 0.6236, 0.614, 0.5112], ["O", 0.8332, 0.2436, 0.6774], ["Zr", 0.3255, 0.828, 0.5639], ["Zr", 0.6371, 0.8389, 0.8027], ["O", 0.0208, 0.8281, 0.6906], ["O", 0.1469, 0.3701, 0.6501], ["Zr", 0.3621, 0.89, 0.9213], ["Zr", 0.3741, 0.1906, 0.9156], ["O", 0.6232, 0.5088, 0.5893], ["Zr", 0.3394, 0.1922, 0.7321], ["Zr", 0.8516, 0.9235, 0.5589], ["O", 0.0916, 0.552, 0.8884], ["Zr", 0.4294, 0.9954, 0.79], ["Zr", 0.8781, 0.8719, 0.7304], ["Zr", 0.4981, 0.288, 0.8242], ["O", 0.9265, 0.42, 0.502], ["O", 0.6158, 0.9293, 0.6362], ["N", 0.4319, 0.0523, 0.7261], ["O", 0.2087, 0.9391, 0.9346], ["O", 0.4357, 0.038, 0.9093], ["O", 0.3145, 0.529, 0.932], ["O", 0.3187, 0.0447, 0.6539], ["Zr", 0.8491, 0.1329, 0.7208], ["O", 0.2538, 0.9772, 0.5713], ["N", 0.7215, 0.5414, 0.8101], ["Zr", 0.5833, 0.9632, 0.8843], ["O", 0.4797, 0.8165, 0.5699], ["O", 0.003, 0.1656, 0.7304], ["Zr", 0.1157, 0.2233, 0.9093], ["O", 0.4024, 0.6476, 0.7938], ["N", 0.0888, 0.3009, 0.8516], ["O", 0.4939, 0.8589, 0.6921], ["N", 0.3955, 0.8481, 0.7635], ["N", 0.405, 0.5235, 0.7276], ["O", 0.1021, 0.971, 0.6342], ["O", 0.4437, 0.4589, 0.5265], ["O", 0.7491, 0.7017, 0.9308], ["O", 0.0475, 0.3447, 0.7598], ["O", 0.4461, 0.2892, 0.699], ["Zr", 0.164, 0.9863, 0.7924], ["Zr", 0.1407, 0.4648, 0.844], ["O", 0.4587, 0.6667, 0.6629], ["N", 0.7295, 0.9601, 0.9263], ["O", 0.889, 0.1229, 0.838], ["Zr", 0.2903, 0.6867, 0.6479], ["O", 0.8289, 0.2247, 0.7737], ["N", 0.4718, 0.303, 0.8856], ["O", 0.4727, 0.0738, 0.5816], ["O", 0.5903, 0.1234, 0.6618], ["N", 0.4808, 0.4526, 0.8179], ["O", 0.5226, 0.5971, 0.8779], ["N", 0.6457, 0.7053, 0.6234], ["Zr", 0.6778, 0.3474, 0.5932], ["O", 0.5439, 0.6721, 0.9701], ["O", 0.3174, 0.6633, 0.5867], ["Zr", 0.4398, 0.7097, 0.7349], ["O", 0.1018, 0.1356, 0.8011], ["Zr", 0.087, 0.0297, 0.5716], ["O", 0.8676, 0.4963, 0.8984], ["O", 0.5275, 0.1265, 0.808], ["Zr", 0.352, 0.428, 0.6854], ["Zr", 0.5109, 0.8053, 0.6287], ["O", 0.0027, 0.2969, 0.9447], ["N", 0.9994, 0.6028, 0.8086], ["N", 0.182, 0.9495, 0.7288], ["N", 0.3737, 0.8472, 0.9792], ["N", 0.5945, 0.7009, 0.7667], ["O", 0.9044, 0.9652, 0.8864], ["Zr", 0.4147, 0.3947, 0.5791], ["O", 0.8673, 0.387, 0.992], ["Zr", 0.3362, 0.9258, 0.6989], ["O", 0.0244, 0.8848, 0.5685], ["O", 0.3596, 0.8702, 0.5006], ["N", 0.8786, 0.9268, 0.4982], ["O", 0.7365, 0.1936, 0.604], ["Zr", 0.0426, 0.7541, 0.8253], ["N", 0.8185, 0.7379, 0.7002], ["N", 0.1207, 0.6874, 0.6241], ["O", 0.7368, 0.9318, 0.6984], ["Zr", 0.0669, 0.9273, 0.9054], ["Zr", 0.696, 0.6465, 0.5631], ["Zr", 0.2039, 0.6527, 0.9066], ["Zr", 0.7475, 0.6489, 0.7444], ["Zr", 0.6871, 0.1144, 0.7936], ["O", 0.281, 0.5714, 0.8539], ["O", 0.2916, 0.1013, 0.7841], ["N", 0.4997, 0.8924, 0.8359], ["Zr", 0.5967, 0.7047, 0.9169], ["O", 0.3439, 0.8382, 0.6304], ["Zr", 0.9127, 0.4427, 0.5649], ["Zr", 0.0121, 0.5056, 0.7563], ["O", 0.8717, 0.8378, 0.618], ["O", 0.4746, 0.2498, 0.9602], ["O", 0.0834, 0.0556, 0.5082], ["O", 0.002, 0.2975, 0.5777], ["N", 0.6475, 0.3842, 0.6542], ["N", 0.9014, 0.4, 0.8159], ["Zr", 0.9026, 0.2177, 0.6176], ["O", 0.3279, 0.7644, 0.8857], ["O", 0.1809, 0.4898, 0.7849], ["Zr", 0.6037, 0.2679, 0.6933], ["Zr", 0.7482, 0.8132, 0.654], ["O", 0.6057, 0.9674, 0.7674], ["Zr", 0.5831, 0.5525, 0.647], ["O", 0.7659, 0.7838, 0.5439], ["O", 0.2447, 0.2393, 0.9434], ["O", 0.9667, 0.8269, 0.9419], ["O", 0.2426, 0.5389, 0.6642], ["O", 0.0651, 0.9457, 0.8421], ["O", 0.4397, 0.4661, 0.633], ["Zr", 0.7966, 0.0875, 0.8892], ["Zr", 0.3422, 0.4668, 0.7804], ["O", 0.1884, 0.7682, 0.7933], ["Zr", 0.3298, 0.1041, 0.6004], ["O", 0.6598, 0.2754, 0.8156], ["O", 0.8972, 0.7934, 0.8503], ["Zr", 0.8185, 0.8266, 0.9063], ["O", 0.7206, 0.9947, 0.8382], ["O", 0.0529, 0.4977, 0.5965], ["Zr", 0.6214, 0.0747, 0.6025], ["Zr", 0.3396, 0.783, 0.8209], ["O", 0.8336, 0.5755, 0.5673], ["Zr", 0.172, 0.6015, 0.5653], ["O", 0.8441, 0.3838, 0.6188], ["O", 0.3198, 0.2718, 0.6042], ["O", 0.7176, 0.9991, 0.5667], ["O", 0.6917, 0.3931, 0.9437], ["Zr", 0.0835, 0.0437, 0.6896], ["Zr", 0.7547, 0.382, 0.7862], ["Zr", 0.9751, 0.2457, 0.8048], ["O", 0.6417, 0.16, 0.9792], ["O", 0.5253, 0.8468, 0.9202], ["O", 0.9261, 0.0074, 0.6944], ["O", 0.7943, 0.2314, 0.9143], ["N", 0.2778, 0.7574, 0.7048], ["Zr", 0.6174, 0.2561, 0.9277], ["O", 0.1155, 0.7732, 0.8802], ["O", 0.8305, 0.0133, 0.7689], ["Zr", 0.1591, 0.3281, 0.593], ["N", 0.145, 0.666, 0.9647], ["Zr", 0.0857, 0.5312, 0.658], ["Zr", 0.8551, 0.3713, 0.9317], ["O", 0.1835, 0.1748, 0.5636], ["O", 0.7772, 0.3517, 0.5444], ["O", 0.2805, 0.3777, 0.8532]]}, "structure_after_r2scan": {"lattice_angstrom": [[12.697, 0.0, 0.0], [0.0, 12.697, 0.0], [0.0, 0.0, 33.018]], "sites_fractional": [["Ga", 0.9855, 0.9925, 0.4726], ["In", 0.1873, 0.1785, 0.4966], ["Ga", 0.0172, 0.5024, 0.4748], ["In", 0.2472, 0.7576, 0.4719], ["Ga", 0.4491, 0.9455, 0.472], ["In", 0.7961, 0.31, 0.4842], ["Ga", 0.5234, 0.5248, 0.4913], ["In", 0.7928, 0.7887, 0.48], ["Sb", 0.132, 0.3568, 0.4376], ["Sb", 0.3714, 0.1256, 0.4444], ["Sb", 0.11, 0.8758, 0.4262], ["Sb", 0.393, 0.6232, 0.4357], ["Sb", 0.6176, 0.3821, 0.44], ["Sb", 0.8826, 0.1445, 0.4343], ["Sb", 0.6161, 0.8646, 0.4347], ["Sb", 0.8924, 0.6328, 0.4324], ["Ga", 0.0033, 0.2545, 0.3847], ["In", 0.2543, 0.0052, 0.3854], ["Ga", 0.9989, 0.7485, 0.381], ["In", 0.2561, 0.4983, 0.3876], ["Ga", 0.5053, 0.2551, 0.3881], ["In", 0.7482, 0.0058, 0.3883], ["Ga", 0.4985, 0.7466, 0.3841], ["In", 0.7497, 0.5012, 0.3872], ["Sb", 0.1164, 0.125, 0.3365], ["Sb", 0.3836, 0.375, 0.3365], ["Sb", 0.1164, 0.625, 0.3365], ["Sb", 0.3836, 0.875, 0.3365], ["Sb", 0.6164, 0.125, 0.3365], ["Sb", 0.8836, 0.375, 0.3365], ["Sb", 0.6164, 0.625, 0.3365], ["Sb", 0.8836, 0.875, 0.3365], ["Ga", 0.0, 0.0, 0.2884], ["In", 0.25, 0.25, 0.2884], ["Ga", 0.0, 0.5, 0.2884], ["In", 0.25, 0.75, 0.2884], ["Ga", 0.5, 0.0, 0.2884], ["In", 0.75, 0.25, 0.2884], ["Ga", 0.5, 0.5, 0.2884], ["In", 0.75, 0.75, 0.2884], ["Sb", 0.1164, 0.375, 0.2403], ["Sb", 0.3836, 0.125, 0.2403], ["Sb", 0.1164, 0.875, 0.2403], ["Sb", 0.3836, 0.625, 0.2403], ["Sb", 0.6164, 0.375, 0.2403], ["Sb", 0.8836, 0.125, 0.2403], ["Sb", 0.6164, 0.875, 0.2403], ["Sb", 0.8836, 0.625, 0.2403], ["Ga", 0.0, 0.25, 0.1923], ["In", 0.25, 0.0, 0.1923], ["Ga", 0.0, 0.75, 0.1923], ["In", 0.25, 0.5, 0.1923], ["Ga", 0.5, 0.25, 0.1923], ["In", 0.75, 0.0, 0.1923], ["Ga", 0.5, 0.75, 0.1923], ["In", 0.75, 0.5, 0.1923], ["Sb", 0.1164, 0.125, 0.1442], ["Sb", 0.3836, 0.375, 0.1442], ["Sb", 0.1164, 0.625, 0.1442], ["Sb", 0.3836, 0.875, 0.1442], ["Sb", 0.6164, 0.125, 0.1442], ["Sb", 0.8836, 0.375, 0.1442], ["Sb", 0.6164, 0.625, 0.1442], ["Sb", 0.8836, 0.875, 0.1442], ["Ga", 0.9953, 0.0047, 0.0938], ["In", 0.2514, 0.2496, 0.0934], ["Ga", 0.9981, 0.5053, 0.0917], ["In", 0.2452, 0.7513, 0.0959], ["Ga", 0.5016, 0.9964, 0.0965], ["In", 0.758, 0.2426, 0.0944], ["Ga", 0.4961, 0.5009, 0.0988], ["In", 0.7551, 0.7496, 0.0919], ["Sb", 0.1322, 0.3916, 0.044], ["Sb", 0.3713, 0.1001, 0.0474], ["Sb", 0.0947, 0.8606, 0.0475], ["Sb", 0.3827, 0.6226, 0.0516], ["Sb", 0.6028, 0.3652, 0.0541], ["Sb", 0.8837, 0.121, 0.0393], ["Sb", 0.6161, 0.8779, 0.0459], ["Sb", 0.8838, 0.6287, 0.037], ["Ga", 0.9847, 0.2898, 0.0045], ["In", 0.2597, 0.9336, 0.0019], ["Ga", 0.0315, 0.7305, 0.9834], ["In", 0.2453, 0.5423, 0.9927], ["Ga", 0.5244, 0.2042, 0.012], ["In", 0.7217, 0.0098, 0.9892], ["Ga", 0.4796, 0.7577, 0.0037], ["In", 0.7346, 0.4791, 0.0043], ["Zr", 0.2343, 0.2219, 0.8222], ["N", 0.7557, 0.3193, 0.7174], ["O", 0.9376, 0.066, 0.5789], ["Zr", 0.8028, 0.4302, 0.6809], ["O", 0.0668, 0.0776, 0.9192], ["N", 0.007, 0.8567, 0.7784], ["O", 0.0579, 0.5409, 0.5271], ["O", 0.9953, 0.4272, 0.6914], ["O", 0.7899, 0.782, 0.7778], ["O", 0.2597, 0.3547, 0.728], ["O", 0.0819, 0.6074, 0.7202], ["O", 0.6867, 0.7961, 0.8666], ["Zr", 0.5628, 0.5734, 0.8159], ["O", 0.5363, 0.2953, 0.5764], ["O", 0.6397, 0.128, 0.8907], ["O", 0.2422, 0.4375, 0.5722], ["O", 0.6889, 0.5534, 0.6943], ["O", 0.2646, 0.1499, 0.8724], ["Zr", 0.8621, 0.527, 0.8396], ["O", 0.2101, 0.7222, 0.5314], ["Zr", 0.0362, 0.8157, 0.6296], ["Zr", 0.5924, 0.9897, 0.7032], ["O", 0.8533, 0.5056, 0.7408], ["O", 0.0626, 0.2016, 0.6397], ["N", 0.368, 0.2793, 0.788], ["O", 0.2926, 0.926, 0.8265], ["Zr", 0.3956, 0.469, 0.8818], ["O", 0.6762, 0.1246, 0.7308], ["O", 0.206, 0.1665, 0.7083], ["Zr", 0.1052, 0.2942, 0.7052], ["Zr", 0.1385, 0.7722, 0.732], ["Zr", 0.9133, 0.9506, 0.8231], ["O", 0.6276, 0.6067, 0.5119], ["O", 0.8406, 0.1556, 0.6619], ["Zr", 0.3279, 0.8167, 0.5633], ["Zr", 0.644, 0.8288, 0.8042], ["O", 0.0219, 0.8052, 0.691], ["O", 0.1761, 0.3734, 0.656], ["Zr", 0.3688, 0.8829, 0.9199], ["Zr", 0.3807, 0.1858, 0.9158], ["O", 0.6217, 0.5063, 0.5893], ["Zr", 0.3512, 0.1841, 0.7339], ["Zr", 0.8588, 0.9134, 0.5591], ["O", 0.0961, 0.5439, 0.8909], ["Zr", 0.4335, 0.9824, 0.7912], ["Zr", 0.8844, 0.8609, 0.7319], ["Zr", 0.5034, 0.2795, 0.8243], ["O", 0.9144, 0.4194, 0.4971], ["O", 0.6158, 0.9244, 0.6393], ["N", 0.4384, 0.0425, 0.7266], ["O", 0.2152, 0.9292, 0.935], ["O", 0.4411, 0.0327, 0.9098], ["O", 0.3204, 0.5241, 0.9332], ["O", 0.3027, 0.0397, 0.6558], ["Zr", 0.8554, 0.1177, 0.7193], ["O", 0.2551, 0.9658, 0.572], ["N", 0.7195, 0.5237, 0.8058], ["Zr", 0.5879, 0.9626, 0.8844], ["O", 0.481, 0.8084, 0.57], ["O", 0.0055, 0.1737, 0.7181], ["Zr", 0.1228, 0.2163, 0.9114], ["O", 0.404, 0.6362, 0.7932], ["N", 0.0924, 0.2928, 0.8533], ["O", 0.498, 0.8494, 0.6939], ["N", 0.3967, 0.8365, 0.765], ["N", 0.416, 0.5139, 0.7264], ["O", 0.0976, 0.9656, 0.6347], ["O", 0.4373, 0.4597, 0.5267], ["O", 0.7514, 0.7029, 0.9342], ["O", 0.0518, 0.339, 0.7618], ["O", 0.4591, 0.2827, 0.702], ["Zr", 0.1692, 0.9804, 0.7929], ["Zr", 0.1477, 0.4573, 0.8467], ["O", 0.4622, 0.6623, 0.6631], ["N", 0.7343, 0.9584, 0.9278], ["O", 0.9035, 0.1185, 0.8423], ["Zr", 0.2955, 0.6841, 0.6481], ["O", 0.8371, 0.2063, 0.7758], ["N", 0.4816, 0.2988, 0.8867], ["O", 0.4727, 0.0655, 0.5841], ["O", 0.593, 0.118, 0.6608], ["N", 0.4741, 0.4437, 0.8193], ["O", 0.5306, 0.5899, 0.877], ["N", 0.6492, 0.6999, 0.624], ["Zr", 0.6784, 0.3468, 0.591], ["O", 0.5466, 0.6652, 0.9693], ["O", 0.3201, 0.6563, 0.5872], ["Zr", 0.4461, 0.702, 0.7347], ["O", 0.1046, 0.1303, 0.7979], ["Zr", 0.093, 0.0186, 0.5711], ["O", 0.8629, 0.4909, 0.8979], ["O", 0.5335, 0.1122, 0.8125], ["Zr", 0.3542, 0.4193, 0.6848], ["Zr", 0.5151, 0.8002, 0.6289], ["O", 0.0097, 0.2928, 0.9465], ["N", 0.9936, 0.5936, 0.8103], ["N", 0.1849, 0.9447, 0.7285], ["N", 0.3776, 0.8395, 0.9783], ["N", 0.5968, 0.6943, 0.7682], ["O", 0.911, 0.9621, 0.8894], ["Zr", 0.4092, 0.3896, 0.5787], ["O", 0.874, 0.3853, 0.9933], ["Zr", 0.3388, 0.919, 0.6986], ["O", 0.0303, 0.8743, 0.5685], ["O", 0.3588, 0.8649, 0.501], ["N", 0.8797, 0.9212, 0.4984], ["O", 0.7292, 0.1899, 0.5962], ["Zr", 0.0416, 0.744, 0.826], ["N", 0.8168, 0.7312, 0.6998], ["N", 0.1273, 0.6765, 0.6243], ["O", 0.7512, 0.9327, 0.6982], ["Zr", 0.0716, 0.9214, 0.9062], ["Zr", 0.701, 0.6391, 0.5639], ["Zr", 0.2078, 0.6472, 0.9073], ["Zr", 0.7479, 0.6413, 0.7451], ["Zr", 0.6895, 0.1035, 0.7917], ["O", 0.2828, 0.5647, 0.8559], ["O", 0.2975, 0.091, 0.7855], ["N", 0.5094, 0.8859, 0.837], ["Zr", 0.6015, 0.7002, 0.9164], ["O", 0.3485, 0.8353, 0.6306], ["Zr", 0.9286, 0.4416, 0.5608], ["Zr", 0.0165, 0.4995, 0.7584], ["O", 0.8782, 0.8292, 0.6188], ["O", 0.4781, 0.2441, 0.9612], ["O", 0.0865, 0.0503, 0.5081], ["O", 0.0076, 0.295, 0.5701], ["N", 0.6506, 0.381, 0.6529], ["N", 0.8972, 0.3864, 0.8161], ["Zr", 0.9015, 0.2056, 0.6108], ["O", 0.3334, 0.7559, 0.8854], ["O", 0.1831, 0.4852, 0.7877], ["Zr", 0.6164, 0.258, 0.6899], ["Zr", 0.7527, 0.8105, 0.6541], ["O", 0.6131, 0.9563, 0.7676], ["Zr", 0.5816, 0.5467, 0.647], ["O", 0.775, 0.7721, 0.5435], ["O", 0.2524, 0.2327, 0.9447], ["O", 0.9718, 0.8203, 0.9433], ["O", 0.2524, 0.5438, 0.6702], ["O", 0.0734, 0.9457, 0.8437], ["O", 0.4395, 0.4602, 0.6323], ["Zr", 0.8021, 0.0847, 0.8908], ["Zr", 0.3426, 0.4551, 0.7773], ["O", 0.1891, 0.751, 0.794], ["Zr", 0.329, 0.0968, 0.6014], ["O", 0.6549, 0.2723, 0.8022], ["O", 0.9032, 0.7954, 0.8515], ["Zr", 0.8226, 0.8231, 0.9074], ["O", 0.729, 0.9942, 0.8404], ["O", 0.057, 0.48, 0.6032], ["Zr", 0.6247, 0.0689, 0.6021], ["Zr", 0.3358, 0.7674, 0.8203], ["O", 0.8344, 0.5625, 0.5723], ["Zr", 0.1729, 0.5881, 0.568], ["O", 0.8519, 0.367, 0.6216], ["O", 0.3214, 0.262, 0.6062], ["O", 0.7218, 0.9795, 0.5717], ["O", 0.6986, 0.3906, 0.9466], ["Zr", 0.0998, 0.0479, 0.6888], ["Zr", 0.7693, 0.3675, 0.7774], ["Zr", 0.979, 0.239, 0.809], ["O", 0.6452, 0.1591, 0.982], ["O", 0.5317, 0.8432, 0.9205], ["O", 0.9537, 0.9925, 0.7038], ["O", 0.7995, 0.2289, 0.9163], ["N", 0.2811, 0.7556, 0.7048], ["Zr", 0.6221, 0.2544, 0.9295], ["O", 0.118, 0.7655, 0.8805], ["O", 0.8353, 0.0021, 0.7708], ["Zr", 0.1505, 0.3116, 0.5994], ["N", 0.1523, 0.6619, 0.9664], ["Zr", 0.0971, 0.5277, 0.6611], ["Zr", 0.8625, 0.3673, 0.9325], ["O", 0.1894, 0.1647, 0.5638], ["O", 0.7888, 0.3464, 0.5458], ["O", 0.2828, 0.3671, 0.8572]]}, "definitions": "The barrier for holes is the channel's valence edge less the insulator's, and that for electrons is the insulator's conduction edge less the channel's. By our own rule, the glass's valence edge passes over one filled level for every 20 anions, which in oxides usually puts it 0.2 to 0.7 eV under the highest, and with nitrogen can put it further. Its conduction edge passes over up to as many empty levels that are spread over fewer than ten atoms.", "notes_on_the_results": {"caveats": ["The channel has next to no gap in this calculation, and any that the real one has would lower the barrier for electrons."]}, "run_times": ["r²SCAN and HSE06 on the channel's crystal in our DFT code (8 atoms): 296 s on 16 vCPUs (Intel Xeon).", "melt, quench and vibrations of the glass with PET-MAD, 6 runs (101 atoms): 2,112 to 2,162 s each on 4 vCPUs (AMD EPYC).", "r²SCAN relaxation of the glass in our DFT code, 6 runs (101 atoms): 88 to 740 s each on 16 vCPUs (AMD EPYC).", "levels of the glass in our DFT code, once with HSE06 and twice with dielectric-dependent PBE0, 6 runs (101 atoms): 194 to 850 s each on 16 vCPUs (AMD EPYC, Intel Xeon).", "melt and quench of the insulator on the channel with PET-MAD, 10 runs (265 atoms): 562 to 1,323 s each on 16 vCPUs (AMD EPYC, Intel Xeon).", "r²SCAN relaxation of the stack in our DFT code, 10 runs (265 atoms): 295 to 1,290 s each on 16 vCPUs (AMD EPYC, Intel Xeon)."]}